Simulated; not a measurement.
{"formula": "Cs2AgInCl6", "space_group": "Fm-3m", "property": "cell", "units": {"volume": "Å³ per atom", "a": "Å"}, "notes": ["The measured volume is a single paper's, mostly at room temperature, and other papers' can differ from it by 1 or 2%.", "A calculated cell leaves out zero-point and thermal expansion, unless its method names them.", "The starting structure is a measured one from the Crystallography Open Database, with 10 atoms in the primitive cell.", "A method without structure_from relaxed the crystal itself. Its time sums all of its runs on this crystal, with any search of magnetic orders. A method with structure_from starts from that ground state, whose runs its time leaves out, and so does one with relaxed_again_from, which then relaxes the crystal by its own method. Runs on elements and free atoms, which many crystals share, are mostly left out too. Machines differ, so like runs' times can differ severalfold. K-points are counted before symmetry."], "calculated": {"the local density approximation": [{"method": "LDA", "program": "our DFT code", "values": {"volume": 26.47, "a": 10.193}, "vCPU_hours": 0.051, "longest_run": "Our DFT code, LDA single point with band energies (10 atoms, 5×5×5 k-mesh, bands at 32 k-points): 10 s on 4 vCPUs (Intel Xeon)"}], "GGAs": [{"method": "AM05", "program": "VASP 6.6.1", "values": {"volume": 28.96, "a": 10.502}}, {"method": "BLYP", "program": "our DFT code", "values": {"volume": 32.44, "a": 10.907}, "vCPU_hours": 0.033, "longest_run": "Our DFT code, BLYP single point (10 atoms, 3×3×3 k-mesh, spin-polarised): 7 s on 4 vCPUs (Intel Xeon)"}, {"method": "PBE", "program": "VASP 6.6.1", "values": {"volume": 30.23, "a": 10.654}}, {"method": "PBE", "program": "our DFT code", "values": {"volume": 30.32, "a": 10.664}, "vCPU_hours": 0.033, "longest_run": "Our DFT code, PBE single point (10 atoms, 3×3×3 k-mesh, spin-polarised): 7 s on 4 vCPUs (Intel Xeon)"}, {"method": "PBEsol", "program": "our DFT code", "values": {"volume": 27.99, "a": 10.384}, "vCPU_hours": 0.047, "longest_run": "Our DFT code, PBEsol relaxation (10 atoms, 4×4×4 k-mesh, 5 steps): 8 s on 4 vCPUs (Intel Xeon)"}, {"method": "PBEsol", "program": "VASP 6.6.1", "values": {"volume": 28.0, "a": 10.385}}, {"method": "revPBE", "program": "our DFT code", "values": {"volume": 32.45, "a": 10.908}, "vCPU_hours": 0.034, "longest_run": "Our DFT code, revPBE single point (10 atoms, 3×3×3 k-mesh, spin-polarised): 7 s on 4 vCPUs (Intel Xeon)"}, {"method": "RPBE", "program": "our DFT code", "values": {"volume": 33.16, "a": 10.987}, "vCPU_hours": 0.047, "longest_run": "Our DFT code, RPBE single point with band energies (10 atoms, 3×3×3 k-mesh, bands at 20 k-points): 15 s on 4 vCPUs (Intel Xeon)"}], "GGAs with dispersion forces": [{"method": "BEEF-vdW", "program": "VASP 6.6.1", "values": {"volume": 31.57, "a": 10.808}}, {"method": "optB86b-vdW", "program": "VASP 6.6.1", "values": {"volume": 28.61, "a": 10.46}}, {"method": "optB88-vdW", "program": "VASP 6.6.1", "values": {"volume": 29.0, "a": 10.507}}, {"method": "PBE+D3", "program": "our DFT code", "values": {"volume": 29.05, "a": 10.513}, "vCPU_hours": 0.058, "longest_run": "Our DFT code, PBE+D3 single point with band energies (10 atoms, 5×5×5 k-mesh, bands at 2 k-points): 12 s on 4 vCPUs (Intel Xeon)"}, {"method": "rev-vdW-DF2", "program": "VASP 6.6.1", "values": {"volume": 28.76, "a": 10.478}}, {"method": "revPBE+D3", "program": "our DFT code", "values": {"volume": 29.64, "a": 10.584}, "vCPU_hours": 0.037, "longest_run": "Our DFT code, revPBE+D3 single point with band energies (10 atoms, 3×3×3 k-mesh, bands at 20 k-points): 9 s on 4 vCPUs (Intel Xeon)"}, {"method": "rVV10", "program": "VASP 6.6.1", "values": {"volume": 29.27, "a": 10.54}}, {"method": "vdW-DF-cx", "program": "VASP 6.6.1", "values": {"volume": 28.27, "a": 10.419}}, {"method": "vdW-DF2", "program": "VASP 6.6.1", "values": {"volume": 31.64, "a": 10.816}}, {"method": "vdW-DF3-opt2", "program": "VASP 6.6.1", "values": {"volume": 28.39, "a": 10.433}}], "meta-GGAs": [{"method": "LAK", "program": "VASP 6.6.1", "values": {"volume": 29.7, "a": 10.591}}, {"method": "MS2", "program": "VASP 6.6.1", "values": {"volume": 29.07, "a": 10.516}}, {"method": "revTPSS", "program": "VASP 6.6.1", "values": {"volume": 29.27, "a": 10.54}}, {"method": "r²SCAN", "program": "our DFT code", "values": {"volume": 29.11, "a": 10.521}, "vCPU_hours": 0.036, "longest_run": "Our DFT code, r²SCAN single point (10 atoms, 3×3×3 k-mesh, spin-polarised): 7 s on 4 vCPUs (Intel Xeon)"}, {"method": "r²SCAN", "program": "VASP 6.6.1", "values": {"volume": 29.03, "a": 10.511}}, {"method": "r²SCAN", "program": "ABINIT 10.8.3", "values": {"volume": 29.17, "a": 10.528}}, {"method": "r²SCAN+D3", "program": "our DFT code", "values": {"volume": 28.53, "a": 10.451}, "vCPU_hours": 0.04, "longest_run": "Our DFT code, r²SCAN+D3 single point with band energies (10 atoms, 3×3×3 k-mesh, bands at 20 k-points): 10 s on 4 vCPUs (Intel Xeon)"}, {"method": "r²SCAN+D4", "program": "our DFT code", "values": {"volume": 28.72, "a": 10.473}, "vCPU_hours": 0.041, "longest_run": "Our DFT code, r²SCAN+D4 single point with band energies (10 atoms, 3×3×3 k-mesh, bands at 20 k-points): 11 s on 4 vCPUs (Intel Xeon)"}, {"method": "r²SCAN+rVV10", "program": "our DFT code", "values": {"volume": 28.31, "a": 10.423}, "vCPU_hours": 0.046, "longest_run": "Our DFT code, r²SCAN+rVV10 single point with band energies (10 atoms, 3×3×3 k-mesh, bands at 20 k-points): 11 s on 4 vCPUs (Intel Xeon)"}, {"method": "SCAN", "program": "VASP 6.6.1", "values": {"volume": 28.75, "a": 10.477}}], "hybrid functionals": [{"method": "B3LYP", "program": "our DFT code", "values": {"volume": 31.44, "a": 10.794}, "vCPU_hours": 0.19, "longest_run": "Our DFT code, B3LYP relaxation (10 atoms, 16 k-points, 5 steps): 24 s on 16 vCPUs (AMD EPYC)"}, {"method": "HSE06", "program": "our DFT code", "values": {"volume": 29.83, "a": 10.606}, "vCPU_hours": 0.16, "longest_run": "Our DFT code, HSE06 relaxation (10 atoms, 16 k-points, 5 steps): 20 s on 16 vCPUs (Intel Xeon)"}, {"method": "HSE06", "program": "VASP 6.6.1", "values": {"volume": 29.95, "a": 10.621}}, {"method": "HSE06+D3", "program": "our DFT code", "values": {"volume": 28.23, "a": 10.413}, "vCPU_hours": 0.16, "longest_run": "Our DFT code, r²SCAN+rVV10 single point with band energies (10 atoms, 3×3×3 k-mesh, bands at 20 k-points): 15 s on 4 vCPUs (Intel Xeon)"}, {"method": "HSEsol", "program": "our DFT code", "values": {"volume": 28.11, "a": 10.398}, "vCPU_hours": 0.52, "longest_run": "Our DFT code, HSEsol relaxation (10 atoms, 16 k-points, 5 steps): 71 s on 16 vCPUs (Intel Xeon)"}, {"method": "PBE0", "program": "our DFT code", "values": {"volume": 29.74, "a": 10.596}, "vCPU_hours": 0.33, "longest_run": "Our DFT code, PBE0 relaxation (10 atoms, 16 k-points, 5 steps): 56 s on 16 vCPUs (Intel Xeon)"}, {"method": "r²SCAN0", "program": "our DFT code", "values": {"volume": 28.95, "a": 10.501}, "vCPU_hours": 0.25, "longest_run": "Our DFT code, r²SCAN0 relaxation (10 atoms, 16 k-points, 3 steps): 37 s on 16 vCPUs (Intel Xeon)"}, {"method": "r²SCANh", "program": "our DFT code", "values": {"volume": 29.04, "a": 10.512}, "vCPU_hours": 0.14, "longest_run": "Our DFT code, r²SCANh relaxation (10 atoms, 16 k-points, 3 steps): 12 s on 16 vCPUs (AMD EPYC)"}]}, "without_a_value": [{"methods": ["r²SCAN-L in VASP"], "why": "Our set-up doesn't run it."}, {"methods": ["OFR2 in VASP"], "why": "Our set-up doesn't run it."}]}